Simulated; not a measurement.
{"formula": "Cu2SiS3", "space_group": "Cmc2_1", "property": "point defect", "of": {"defect": "interstitial Cu"}, "method": {"name": "HSE06 supercell at one k-point, with the atoms relaxed from where r²SCAN left them after a search in PBEsol, and corrected for its size, with r²SCAN's changes of energy in a larger supercell of 144 atoms", "program": "VASP 6.6.1, with our DFT code for the band gap and the permittivities, and pydefect 0.10.1 for the correction", "known_error": "This sort of defect wasn't checked systematically, but donors' levels deeper than 0.1 eV were 0.3 eV from measured ones on average, and anion vacancies' 0.5 eV; those tests had no larger supercell and no relaxation in the hybrid."}, "notes": ["Charges from +3 to −1 were calculated, in a supercell of 72 atoms whose images lie 10.9 Å apart. There, at one mean-value k-point, away from Γ, VASP relaxed 32 defect structures with PBEsol, and then, with r²SCAN, the best at each charge that the defect held. A relaxation stops, often at its first step in the second functional, once it is predicted to gain under 4 meV more in the first or 8 meV in the second, and that gain is counted. One that runs out of steps may have up to 50 meV left. The size correction (after Kumagai and Oba) uses a static permittivity of 9.0 to 10.6 by axis.", "Where Cu has a partly filled d or f shell, its levels are less sure, since its starting structures and spins are r²SCAN's, and a hybrid too can misplace such a shell.", "Each charge's spin was chosen in PBEsol, at a k-point that splits degenerate levels, so a higher one may be the true one. Only its likeliest places were calculated, so a lower one may have been missed. Only the nearest neighbours are listed, so longer bonds may be left out.", "The remaining notes are on the crystal's structure and ground state.", "r²SCAN puts Cu's and Ag's filled d levels too high, so such a compound's gap is typically 0.6 to 1.1 eV too narrow, and can close."], "caution": "Some of these results are doubtful; see the notes after them.", "structure": {"cell": {"a": 10.912, "b": 6.351, "c": 6.043}, "sites": [["Cu", "8b", 0.1614, 0.1638, 0], ["Si", "4a", 0, 0.3309, 0.471], ["S", "4a", 0, 0.3448, 0.8429], ["S", "8b", 0.1616, 0.177, 0.375]], "relaxed_in": "r²SCAN", "starting_structure": "a calculated one from the Materials Project"}, "values": {"host_band_gap_eV": 2.46, "stable_charges": [1, -1], "transition_levels": [{"charges": "+1/-1", "above_valence_band_eV": 1.58, "below_conduction_band_eV": 0.88}]}, "ground_state": {"method": "r²SCAN", "program": "our DFT code", "energy_above_hull_meV_per_atom": 8, "magnetic_order": "none"}, "notes_on_the_results": {"notes": ["VASP then relaxed the perfect cell and three of the defect's structures in HSE06, on the same lattice. The perfect cell's atoms moved by up to 0.03 Å, which gained 0.14 eV, and the defect's structures were given the same moves beforehand. The valence-band top is the perfect cell's highest level, moved by r²SCAN's step from its k-point to the true top. The gap of 2.46 eV is HSE06's by our DFT code on r²SCAN's structure, plus the 0.07 eV by which relaxing widened it at the cell's k-point.", "With r²SCAN, VASP also relaxed the states that are stable or nearly so in a larger supercell, of 144 atoms whose images lie 14.0 Å apart, and corrected them likewise. That changed their energies by +0.01 eV at +1, −0.05 eV at 0 and −0.06 eV at −1. HSE06 wasn't run in that cell, and its energies at those charges are given the same changes.", "As the Fermi level rises through the gap, the defect's charge goes from +1 to −1. (+1/−1) lies 1.58 eV above the valence-band top and 0.88 eV below the conduction-band bottom. It takes more than one electron at once (negative U), and there the charge 0 lies 0.40 eV higher.", "Counting from the valence-band top, the study from r²SCAN's energies, in HSE06's gap of 2.39 eV on r²SCAN's structure, has (+1/−1) at 1.55 eV.", "At a charge of +1, it has 3 S at 2.18 to 2.51 Å and 3 Cu at 2.48 to 2.53 Å. At a charge of −1, it has 3 S at 2.23 to 2.28 Å, 1 Si at 2.42 Å and 1 Cu at 2.59 Å, and one Si atom has moved 1.6 Å away from it.", "The defect's own relaxation in HSE06 gained 0.02 eV at +1, 0.07 eV at 0 and 0.04 eV at −1.", "The following capture's numbers are only for information, and aren't settled, since one of its two states isn't counted as stable. At a charge of 0 the defect can capture an electron from the conduction-band bottom, which frees 1.28 eV. The atoms then move, by 3.2 amu^½ Å in mass-weighted distance, and give 0.25 eV to phonons, so the emission peaks at 1.04 eV. Of that relaxation, 0.02 eV is the correction for the cell's size, mostly for the ions' polarisation beyond it. The motion and its forces are only those within the cell. By the forces that set off that motion, the phonons' mean energy is 39 meV, and so the Huang–Rhys factor is 6.4. That makes the band 0.23 eV wide at half its height in the cold, and 0.29 eV at 300 K. The two states' parabolas cross 1.1 eV up, which is the classical barrier to capture without light. Any error in HSE06's gap passes into these energies. This capture is at the level (0/−1), 1.18 eV above the valence-band top and 1.28 eV below the conduction-band bottom. That isn't among the levels above, since the state at a charge of 0 misses being stable by 0.40 eV where it comes nearest. In that state, with one unpaired electron and 41% of the atoms' spin on one Si and one Cu, it has 3 S at 2.23 to 2.33 Å, 1 Si at 2.40 Å and 1 Cu at 2.53 Å, and one Si atom has moved 1.4 Å away from it.", "HSE06 often makes so wide a gap too narrow, by a few tenths of an eV or, in the widest, by over 2 eV, so levels may lie further from one edge or both than is given, and one just inside the true gap may be missed.", "Another form of this crystal is 2 meV per atom lower, so this one may be unstable to a distortion that this supercell can't hold."]}, "run_times": {"this_property": ["Our DFT code, r²SCAN single point (12 atoms, 48 k-points): 7 s on 4 vCPUs (AMD EPYC).", "Our DFT code, HSE06 single point with band energies (12 atoms, 60 k-points, bands at 7 k-points): 1.8 min on 16 vCPUs (AMD EPYC).", "Our DFT code, r²SCAN single point with band energies (12 atoms, 90 k-points, bands at 4 k-points): 15 s on 4 vCPUs (AMD EPYC).", "Our DFT code, r²SCAN DFPT Γ-point phonons, permittivity and Born charges with their ground state (12 atoms, 72 k-points, further k-points of its own for the field's response): 42 s on 16 vCPUs (AMD EPYC).", "pydefect, finite-size charge corrections, 37 runs: 2 to 4 s each on 4 vCPUs, summing to 84 s.", "Its runs, timed or not, include those on the perfect crystal, and the semilocal search for the defect's structures."]}}